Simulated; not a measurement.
{"formula": "LiCaAlF6", "space_group": "P-31c", "property": "the elastic constants, and the bulk, shear and Young's moduli", "method": {"name": "small strains, starting from the crystal as relaxed in AM05", "program": "VASP 6.6.1", "run_in": "AM05", "as_run": ["VASP strained the relaxed crystal, in AM05."], "in_general": "The cell is strained slightly along each independent direction, its atoms are relaxed, and the elastic constants are read from the stresses, in the ground state's own method and magnetic order. The moduli are Hill's means for a dense polycrystal at 0 K. They say how a perfect crystal gives at first, and nothing of when it yields or breaks. Our DFT code, VASP or ABINIT gives the forces and stresses, and our own scripts fit the constants to them. Outside our DFT code they also relax the atoms, and they correct VASP's stress for its cutoff."}, "notes": ["VASP strained the relaxed crystal, in AM05."], "values": {"bulk_modulus_in_GPa": 67, "shear_modulus_in_GPa": 36, "Young's_modulus_in_GPa": 93}, "structure": {"cell": {"a": 5.038, "c": 9.678}, "sites": [["Li", "2c", "1/3", "2/3", 0.25], ["Ca", "2b", 0, 0, 0], ["Al", "2d", "2/3", "1/3", 0.25], ["F", "12i", 0.0309, 0.375, 0.6432]], "relaxed_in": "AM05", "starting_structure": "a measured one from the Crystallography Open Database"}, "notes_on_the_results": {"notes": ["Elastic constants in GPa (atoms relaxed under strains of about 1%, x along a and y in the plane of a and b): C₁₁ = 112, C₁₂ = 38.6, C₁₃ = 48.2, C₃₃ = 104, C₄₄ = 47.5, C₁₅ = 15.8.", "A polycrystal, by Hill's mean: bulk modulus 66.6 GPa, shear modulus 36.5 GPa, Young's modulus 92.6 GPa, Poisson's ratio 0.27."]}, "run_times": {"this_calculation": ["The learned potential PET-OMat, finite-difference Hessian to precondition DFT's relaxation, 5 runs (18 atoms): 11 to 13 s each on 4 vCPUs (AMD EPYC), summing to 61 s.", "VASP, AM05 relaxation in a fixed cell for the elastic constants, 5 runs (18 atoms, 108 k-points): from 56 s (2 steps) to 2.0 min (3 steps) on 32 vCPUs, summing to 8.1 min.", "Together these used 4.4 vCPU-hours."]}}